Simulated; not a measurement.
{"formula": "Fe5Ga2B2", "space_group": "Cmce", "property": "orbital make-up of the electronic states", "method": {"name": "r²SCAN, with Löwdin's projections of the states", "program": "our DFT code", "known_error": "In our tests on 61 crystals, our DFT code and VASP agreed within 0.05 eV on a centre and 1 point on a share nine times in ten, but another choice of orbitals often changes a share by 10 to 60% of itself, and typically moves a centre by 0.1 eV, or by 0.3 for an early metal's d and 0.7 for a metal's p."}, "notes": ["Our DFT code projects the states on free atoms' orbitals, made orthogonal by Löwdin's method, and our own script averages over energy, so counts and shares are approximate.", "A shell's centre is the mean energy of the middle 80% of its filled states, over all its element's atoms, and its marks are the means around their 10% and 90% points. Its count includes its share of the bonds, so a formally empty shell has one too.", "Energies are from the Fermi level, and states are counted down to −12 eV, or −17 for Ga 4s, Ga 4p and B 2p. A shell may have gaps between its marks, so its centre is a mean and needn't be a level. Weight in a distant band can pull a mark far out, and the centre too.", "Densities of states are of both spins, and are converged to about 5%, except beside narrow peaks and in dips. Those at the Fermi level are averaged over about 0.1 eV, so beside a steep edge they take in its tail.", "The rest of the states lies in shells that aren't named, such as most elements' outer s, or in no orbital, as between the atoms. Most metals' empty p shells aren't projected on, so their neighbours' counts and shares take in part of that weight.", "The remaining notes are on the crystal's structure and ground state.", "r²SCAN puts the magnetic metals Cr, Fe and Co too low in energy beside many of their compounds, so one that has been made can seem unstable, most of all where that element is among its competing phases.", "r²SCAN can give a metal moments that are too large, or that the real one lacks, and can choose the wrong order."], "structure": {"cell": {"a": 12.871, "b": 5.538, "c": 5.473}, "sites": [["Fe", "4a", 0, 0, 0], ["Fe", "16g", 0.1067, 0.173, 0.3228], ["Ga", "8d", 0.2272, 0, 0], ["B", "8f", 0, 0.1168, 0.6145]], "relaxed_in": "r²SCAN", "starting_structure": "a calculated one from the Alexandria database"}, "values": {"filled_shells": {"Fe 3d": {"electrons_per_atom": 6.8, "centre_eV": -2.8, "lower_mark_eV": -5.3, "upper_mark_eV": -0.8}, "Ga 4s": {"electrons_per_atom": 1.2, "centre_eV": -7.16, "lower_mark_eV": -10.0, "upper_mark_eV": -3.0}, "Ga 4p": {"electrons_per_atom": 2.4, "centre_eV": -3.92, "lower_mark_eV": -8.4, "upper_mark_eV": -0.9}, "B 2p": {"electrons_per_atom": 2.8, "centre_eV": -5.14, "lower_mark_eV": -8.7, "upper_mark_eV": -2.1}}, "states_at_the_fermi_level_per_eV_per_atom": 0.42, "mean_states_per_eV_per_atom_in_ranges_from_the_fermi_level": {"−1.5 to 0 eV": 0.64, "−0.3 to 0 eV": 0.48, "0 to 0.3 eV": 0.52, "0 to 1.5 eV": 0.58}, "shares_at_the_fermi_level_percent": {"Fe 3d": 73, "Ga 4p": 10, "B 2p": 9, "Ga 4s": 2, "the rest": 7}, "states_at_the_fermi_level_per_eV_per_atom_of_its_element": {"Fe 3d": 0.55, "Ga 4s": 0.032, "Ga 4p": 0.18, "B 2p": 0.17}}, "ground_state": {"method": "r²SCAN", "program": "our DFT code", "energy_above_hull_meV_per_atom": 74, "magnetic_order": "antiferromagnetic"}, "notes_on_the_results": {"notes": ["Within 1.5 eV of the Fermi level the density of states, per eV and atom and averaged over about 0.1 eV, is highest (0.91) at the upper end of that range. Within 1.5 eV of the Fermi level it is lowest (0.35) at +0.70 eV."]}, "run_times": {"this_property": ["Our DFT code, r²SCAN single point with density of states (36 atoms, 147 k-points, 720-point k-mesh for the density of states, spin-polarised): 5.7 min on 16 vCPUs (AMD EPYC)."]}}